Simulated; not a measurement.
{"formula": "La3PdGa10", "space_group": "Pmmm", "property": "electric field gradients and quadrupole couplings", "method": {"name": "r²SCAN", "program": "our DFT code", "known_error": "In our tests on 74 crystals, 83 quadrupole couplings of various elements lay typically 10% from the measured ones, and within 25% four times in five, though small ones can be far off."}, "notes": ["The gradients are for atoms at rest. Vzz is the tensor's principal value of largest size. A coupling is the size of eQVzz/h, for the isotope's tabulated quadrupole moment Q (Stone, IAEA, INDC(NDS)-0833, 2021). A site's number counts its element's sites in the structure's order.", "The gradient at Pd is what is left of large parts that cancel. In our repeats of gradients over 0.3 × 10²¹ V/m² that passed our other checks, our DFT code's and VASP's sizes differed by over a quarter at 3 of 36 sites of Pd and 12 of 55 of Pt."], "caution": "Some of these results are doubtful; see the notes after them.", "structure": {"cell": {"a": 4.34, "b": 4.416, "c": 15.322}, "sites": [["La", "1a", 0, 0, 0], ["La", "2s", 0.5, 0, 0.252], ["Pd", "1d", 0.5, 0, 0.5], ["Ga", "2q", 0, 0, 0.4118], ["Ga", "2r", 0, 0.5, 0.1575], ["Ga", "2r", 0, 0.5, 0.3168], ["Ga", "2t", 0.5, 0.5, 0.0808], ["Ga", "2t", 0.5, 0.5, 0.4125]], "relaxed_in": "r²SCAN", "starting_structure": "a calculated one, made by putting other elements into a structure from the Materials Project or the Crystallography Open Database and relaxing it with the learned potential PET-OMat"}, "values": {"sites": {"La1": {"Vzz_1e21_V_per_m2": 3.31, "asymmetry": 0.34, "isotope": "139La", "quadrupole_coupling_size_MHz": 16.5, "highest_NQR_line_MHz": 3.49}, "La2": {"Vzz_1e21_V_per_m2": -2.27, "asymmetry": 0.41, "isotope": "139La", "quadrupole_coupling_size_MHz": 11.3, "highest_NQR_line_MHz": 2.38}, "Pd": {"Vzz_1e21_V_per_m2": 1.13, "asymmetry": 0.52, "isotope": "105Pd", "quadrupole_coupling_size_MHz": 18.0, "highest_NQR_line_MHz": 5.15}, "Ga1": {"Vzz_1e21_V_per_m2": 8.06, "asymmetry": 0.05, "Vzz_axis": "along b", "isotope": "69Ga", "quadrupole_coupling_size_MHz": 33.3, "highest_NQR_line_MHz": 16.7}, "Ga2": {"Vzz_1e21_V_per_m2": -0.77, "asymmetry": 0.37, "Vzz_axis": "along c (towards a neighbouring Ga)", "isotope": "69Ga", "quadrupole_coupling_size_MHz": 3.17, "highest_NQR_line_MHz": 1.62}, "Ga3": {"Vzz_1e21_V_per_m2": -2.19, "asymmetry": 0.09, "Vzz_axis": "along c (towards a neighbouring Ga)", "isotope": "69Ga", "quadrupole_coupling_size_MHz": 9.06, "highest_NQR_line_MHz": 4.54}, "Ga4": {"Vzz_1e21_V_per_m2": 0.34, "asymmetry": 0.14, "Vzz_axis": "along c (towards a neighbouring Ga)", "isotope": "69Ga", "quadrupole_coupling_size_MHz": 1.4, "highest_NQR_line_MHz": 0.701}, "Ga5": {"Vzz_1e21_V_per_m2": 6.58, "asymmetry": 0.17, "Vzz_axis": "along a", "isotope": "69Ga", "quadrupole_coupling_size_MHz": 27.2, "highest_NQR_line_MHz": 13.7}}}, "ground_state": {"method": "r²SCAN", "program": "our DFT code", "energy_above_hull_meV_per_atom": 0, "magnetic_order": "none"}, "notes_on_the_results": {"notes": ["At Ga2, a coarser mesh of k-points changes the gradient by 10%.", "At Ga4, a coarser mesh of k-points changes the gradient by 19%.", "By Löwdin's projections, Ga1's p orbital along the axis of Vzz holds 0.56 electrons, and the two across it 0.75 each on average; Ga3's p orbital along the axis of Vzz holds 0.77 electrons, and the two across it 0.75 each on average; Ga5's p orbital along the axis of Vzz holds 0.58 electrons, and the two across it 0.75 each on average. These counts move charge from anions to cations, so they compare only between sites with like neighbours, and to about 0.03 electron. In our tests an imbalance of under 0.2 electron followed the gradient poorly.", "At La1, La2 and Pd, a coarser mesh of k-points may change the gradient by up to a quarter, or by 0.04 × 10²¹ V/m² where it is small."]}, "run_times": {"this_property": ["Our DFT code, r²SCAN single point with electric field gradients, 2 runs (14 atoms): 17 s (288 k-points) and 26 s (660 k-points) on 16 vCPUs (AMD EPYC).", "Our DFT code, r²SCAN single point (14 atoms, 288 k-points): 25 s on 16 vCPUs (AMD EPYC).", "Together these used 18 vCPU-minutes."]}}